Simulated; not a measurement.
{"formula": "C28H32MnN10O8", "space_group": "P-1", "property": "magnetic ground state among collinear orders", "method": {"name": "r²SCAN+rVV10", "program": "dft", "known_error": "On insulators without a U in our tests, it told rightly whether a magnet has a net moment or is an antiferromagnet in 124 of 135, missed measured ordered moments by 0.4 μB on average, and gave an order to 9 of 22 that really have none. Its competing phases and elements may have used one too. Put on one zero, their energies agreed within 0.13 meV per atom in nine of ten, but about one magnetic run in fifty ended in another state."}, "notes": ["The moments are spins alone, and a site's is that within a sphere whose radius is about 0.4 of its atom's shortest bond.", "Without a U, the gap in r²SCAN+rVV10 of a compound with moments on an open d shell can be several times too narrow."], "caution": "Some of these results are doubtful; see the notes after them.", "values": {"magnetic_order": "ferromagnetic", "kind_of_order_is_decided_in_this_method": false, "net_moment_μB_per_formula_unit": 5.0, "magnetisation_T": 0.079, "site_moments_μB": {"Mn": 4.24}}, "structure": {"cell": {"a": 7.998, "b": 9.942, "c": 10.625, "alpha": 100.52, "beta": 106.92, "gamma": 106.99}, "sites": [["Mn", "1a", 0, 0, 0], ["C", "2i", 0.0421, 0.9098, 0.273], ["C", "2i", 0.0904, 0.8543, 0.498], ["C", "2i", 0.2075, 0.3463, 0.0457], ["C", "2i", 0.1664, 0.733, 0.5094], ["C", "2i", 0.2127, 0.6625, 0.4062], ["C", "2i", 0.1851, 0.6881, 0.6279], ["C", "2i", 0.2744, 0.5469, 0.4216], ["C", "2i", 0.3003, 0.0908, 0.3217], ["C", "2i", 0.3105, 1.0506, 0.4391], ["C", "2i", 0.3806, 0.4561, 0.1091], ["C", "2i", 0.2516, 0.5758, 0.6454], ["C", "2i", 0.2948, 0.5039, 0.5406], ["C", "2i", 0.4092, 0.2406, 0.089], ["C", "2i", 0.2913, 0.5418, 0.7812], ["O", "2i", 0.1646, 0.8812, 0.9306], ["O", "2i", 0.3786, 0.1938, 0.7481], ["O", "2i", 0.3404, 0.7725, 0.1188], ["O", "2i", 0.4306, 0.0207, 0.8337], ["N", "2i", 0.1318, 1.0018, 0.218], ["N", "2i", 0.1445, 0.9356, 0.4066], ["N", "2i", 0.2266, 0.2119, 0.0339], ["N", "2i", 0.5071, 0.387, 0.1357], ["N", "2i", 0.4883, 0.1473, 0.8205], ["H", "2i", 0.0712, 0.3548, 0.0089], ["H", "2i", 0.0635, 0.1908, 0.5402], ["H", "2i", 0.0977, 0.1721, 0.7779], ["H", "2i", 0.1395, 0.9324, 0.5997], ["H", "2i", 0.2016, 0.6968, 0.3136], ["H", "2i", 0.24, 0.8514, 1.0041], ["H", "2i", 0.1485, 0.7424, 0.7085], ["H", "2i", 0.3059, 0.4901, 0.3395], ["H", "2i", 0.252, 0.9392, 0.8957], ["H", "2i", 0.4248, 0.5743, 0.1389], ["H", "2i", 0.4033, 0.1776, 0.3067], ["H", "2i", 0.4161, 0.0938, 0.541], ["H", "2i", 0.2136, 0.5816, 0.8388], ["H", "2i", 0.3454, 0.415, 0.5524], ["H", "2i", 0.2559, 0.4243, 0.7684], ["H", "2i", 0.4732, 0.1594, 0.0995]], "relaxed_in": "r²SCAN+rVV10", "starting_structure": "a measured one from the Crystallography Open Database"}, "ground_state": {"method": "r²SCAN+rVV10", "program": "dft", "energy_above_hull_meV_per_atom": 287}, "notes_on_the_results": {"notes": ["The crystal's relaxation moved far from the starting structure.", "Its volume ends 8% smaller than in the measured structure from which it began. The calculation leaves out thermal and zero-point expansion.", "The magnetic order is undecided, since the lowest states are too close to rank with confidence. One of them has opposed spins and no net moment, and the values are for another. The spins lie 8.0 Å or more apart and hardly couple, so they would be paramagnetic at all but the lowest temperatures.", "This is the lowest state found from 12 collinear starts. With the full k-points, and relaxed only where that promised a gain, the best other state, in which the share of Mn–Mn pairs that are opposed is all at 8.00 Å, none at 9.94 Å and none at 10.62 Å, lies within 0.1 meV per Mn of it.", "Holding a net 1 μB per Mn in place of 5 costs 1.8 eV with no atom moved, so that wasn't relaxed. Holding a net 3 μB per Mn in place of 5 costs 1.6 eV with no atom moved, so that wasn't relaxed."]}}